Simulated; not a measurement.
{"formula": "C14H8O3", "space_group": "C2/c", "property": "spin–orbit splittings at the band edges", "method": {"name": "r²SCAN with spin–orbit coupling", "program": "dft", "known_error": "In our tests on 11 semiconductors with no atom heavier than tellurium, r²SCAN's split-off energies were typically 5% under the measured ones (in Carrier and Wei, arXiv:cond-mat/0403409), while its gaps are usually too narrow, and its spin splittings have had only one test against measurement (Sakano et al., arXiv:1205.3005)."}, "notes": ["The bands, and so the gap, were made self-consistent with spin–orbit coupling, with no atom moved.", "The crystal has an inversion, which with time reversal keeps every level twofold, so no band's spins are split.", "Coordinates of k are in the reciprocal axes of the conventional cell.", "The remaining notes are on the crystal's structure and ground state.", "In a crystal of molecules, the gap in r²SCAN+rVV10 was typically 35 to 45% narrower than by G₀W₀ in our tests."], "values": {"r²SCAN_gap_without_the_coupling_eV": 2.24, "r²SCAN_gap_with_the_coupling_eV": 2.24, "valence_top_at": "zone-boundary point k = (0.5, 0.5, −0.5)", "conduction_bottom_at": "Γ", "valence_spin_splitting_meV": 0, "valence_spin_splitting_coefficient_α_eV_Å": 0, "conduction_spin_splitting_meV": 0, "conduction_spin_splitting_coefficient_α_eV_Å": 0}, "structure": {"cell": {"a": 14.308, "b": 9.513, "c": 7.502, "beta": 116.03}, "sites": [["C", "4e", 0, 0.0135, 0.25], ["C", "4e", 0, 0.8668, 0.25], ["C", "8f", 0.0531, 0.3669, 0.8445], ["C", "8f", 0.08, 0.2143, 0.8913], ["C", "8f", 0.085, 0.0819, 0.401], ["C", "8f", 0.0843, 0.2345, 0.4038], ["C", "8f", 0.1632, 0.1456, 0.0395], ["C", "8f", 0.1648, -0.0023, 0.0422], ["H", "8f", 0.0482, 0.4211, 0.9686], ["H", "8f", 0.1132, 0.422, 0.8192], ["H", "8f", 0.2295, 0.0567, 0.6583], ["H", "8f", 0.2265, 0.2021, 0.1555], ["O", "4e", 0, 0.3, 0.25], ["O", "8f", 0.1477, 0.3112, 0.5247]], "relaxed_in": "r²SCAN+rVV10", "starting_structure": "a measured one from the Crystallography Open Database"}, "ground_state": {"method": "r²SCAN+rVV10", "program": "dft", "energy_above_hull_meV_per_atom": 193, "magnetic_order": "none"}, "notes_on_the_results": {"notes": ["Without the coupling, neither edge is a threefold level that lies clear of the other bands, so no split-off energy is given.", "The remaining notes are on the crystal's structure and ground state.", "Its volume ends 7% smaller than in the measured structure from which it began. The calculation leaves out thermal and zero-point expansion."]}, "run_times": {"this_property": ["r²SCAN single point, 2 runs (50 atoms): 7 s (24 k-points) and 11 s (80 k-points) on 16 vCPUs (AMD EPYC).", "r²SCAN single point with band energies, 2 runs (50 atoms, 24 k-points): 15 s (bands at 71 k-points) and 21 s (bands at 31 k-points) on 16 vCPUs (AMD EPYC).", "r²SCAN+SOC single point with band energies (50 atoms, 24 k-points, with a search for the band edges over many further k-points): 16 s on 16 vCPUs (AMD EPYC).", "Together these used 19 vCPU-minutes."]}}